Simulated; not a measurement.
{"formula": "Ba2AgAuP2", "space_group": "P-6m2", "property": "Mössbauer parameters", "of": {"nucleus": "197Au"}, "method": {"name": "r²SCAN+rVV10", "program": "dft", "known_error": "Those of linear gold(I) were 11 to 38% too small, and those of square-planar gold(III) up to 1.9 mm/s off, most of all where the measured one is near zero."}, "notes": ["Spin–orbit coupling is left out, which can move the gradients at and beside Au. In our tests it moved some heavy elements' by next to nothing, and Bi's in Bi₂Se₃ by over half.", "The line was fitted to shifts from −1.47 to +2.45 mm/s, so one outside that range may be further off."], "structure": {"cell": {"a": 4.445, "c": 8.951}, "sites": [["Ba", "2g", 0, 0, 0.2501], ["Ag", "1c", "1/3", "2/3", 0], ["Au", "1f", "2/3", "1/3", 0.5], ["P", "1d", "1/3", "2/3", 0.5], ["P", "1e", "2/3", "1/3", 0]], "relaxed_in": "r²SCAN+rVV10", "starting_structure": "a calculated one from the Open Quantum Materials Database"}, "values": {"sites": {"Au": {"isomer_shift_mm_per_s": null, "quadrupole_splitting_mm_per_s": 5.85, "Vzz_1e21_V_per_m2": 55.2, "asymmetry": 0, "Vzz_axis": "along c"}}}, "ground_state": {"method": "r²SCAN+rVV10", "program": "dft", "energy_above_hull_meV_per_atom": 1, "magnetic_order": "none"}, "notes_on_the_results": {"notes": ["The parameters are for atoms at rest. Velocities are for the γ ray of 77.3 keV. The splitting has the sign of eQVzz, for the ground level's tabulated quadrupole moment Q of +547 mb (Stone, IAEA, INDC(NDS)-0833, 2021).", "At Au the isomer shift comes out as +3.31 mm/s.", "By Löwdin's projections in the DFT code, Au's d orbitals hold 9.62 electrons, and dxy + dx²−y² − (dxz + dyz)/2 − dz² is −0.03, with z along the axis of Vzz. These counts move charge from anions to cations, so they compare only between sites with like neighbours, and to about 0.03 electron. A positive imbalance makes Vzz more positive, but uneven p orbitals, which aren't counted, often outweigh it.", "The isomer shift is against a source in Pt, from the density at the nucleus by a straight line that is fitted to the measured shifts of 12 sites. It misses those by nearly a fifth of their range, so the shift isn't given as a value."]}, "run_times": {"this_property": ["r²SCAN+rVV10 single point with electric field gradients (6 atoms, 2,916 k-points): 36 s on 4 vCPUs (Intel Xeon).", "r²SCAN+rVV10 single point with electric field gradients on a coarser k-mesh as a check (6 atoms, 1,372 k-points): 21 s on 4 vCPUs (Intel Xeon).", "r²SCAN+rVV10 single point (6 atoms, 726 k-points): 25 s on 4 vCPUs (AMD EPYC).", "Together these used 5.5 vCPU-minutes."]}}